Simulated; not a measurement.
{"formula": "CrCl2F", "space_group": "Immm", "property": "magnetic ground state among collinear orders", "method": {"name": "r²SCAN+U+rVV10 (U = 1 eV on Cr)", "program": "dft", "known_error": "On oxides and halides with a U in our tests, it told rightly whether a magnet has a net moment or is an antiferromagnet in 158 of 184, missed measured ordered moments by 0.3 μB on average, and gave an order to 10 of 11 that really have none. Its competing phases and elements may have used any of our builds. Put on one zero, their energies agreed within 0.13 meV per atom in nine of ten, but about one magnetic run in fifty ended in another state."}, "notes": ["The moments are spins alone, and a site's is that within a sphere whose radius is about 0.4 of its atom's shortest bond.", "In our tests on five chlorides and bromides, the gap in r²SCAN with a U was up to 1.5 eV too narrow. We have tested no fluoride, whose gap may be several eV too narrow."], "caution": "Some of these results are doubtful; see the notes after them.", "structure": {"cell": {"a": 3.397, "b": 3.817, "c": 11.604}, "sites": [["Cr", "2a", 0, 0, 0], ["Cl", "4j", 0.5, 0, 0.1397], ["F", "2d", 0.5, 0, 0.5]], "relaxed_in": "r²SCAN+U+rVV10 (U = 1 eV on Cr)", "starting_structure": "a calculated one from the Alexandria database"}, "values": {"magnetic_order": "antiferromagnetic", "kind_of_order_is_decided_in_this_method": true, "net_moment_μB_per_formula_unit": 0.0, "site_moments_μB": {"Cr": [2.41, -2.41]}, "list_of_orders": [{"order": "the ground state's order (spins opposed in none of the Cr–Cr pairs at 3.40 Å, all at 3.83 Å and half at 6.34 Å)", "energy_meV_per_magnetic_atom": -21}, {"order": "spins opposed in half of the Cr–Cr pairs at 3.40 Å, all at 3.83 Å and half at 6.34 Å", "energy_meV_per_magnetic_atom": -18.8}, {"order": "spins opposed in all of the Cr–Cr pairs at 3.40 Å, all at 3.83 Å and half at 6.34 Å", "energy_meV_per_magnetic_atom": -13.8}, {"order": "parallel spins", "energy_meV_per_magnetic_atom": 0}]}, "ground_state": {"method": "r²SCAN+U+rVV10", "program": "dft", "energy_above_hull_meV_per_atom": 20}, "notes_on_the_results": {"notes": ["By their coarse meshes of k-points, the list's energies can be several meV off.", "Spins are parallel out to 3.40 Å, and opposed in all of the Cr–Cr pairs at 3.82 Å and in all at 5.11 Å. The spins form alternating (011) layers, 3.6 Å apart. The pairs that F bridges at over 140° are Cr–F–Cr at 3.82 Å (180°), all opposed.", "This is the lowest state found from 13 collinear starts. The list's distances and energies, per Cr, are from rougher runs with fewer k-points, on the structure relaxed from parallel spins. With the two compared states relaxed and with the full k-points, this state lies 21 meV per Cr below parallel spins. The list leaves out further states, from +0.5 up."]}}